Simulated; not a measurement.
{"formula": "Ca2Ru2C3", "space_group": "P2_1/c", "property": "Bader charges", "method": {"name": "r²SCAN, with Bader's analysis of the density", "program": "our DFT code", "known_error": "In our tests on over 100 crystals, our DFT code's and VASP's mean charges of an element differed by 0.01 e in the median, and by about 0.3 e at most, in perchlorates, where our DFT code's match a calculation with all the electrons."}, "notes": ["Sites are numbered by element in the order of the structure's list, and are given only where an element's atoms differ by 0.05 e or more.", "A Bader charge is not an oxidation state: in a salt it's usually smaller, and in an alloy it also counts how the atoms share the space.", "Our own script averages the atoms' charges, and gives any maximum of the density on a bond between two like atoms of a non-metal or metalloid to those atoms.", "Electrons between the atoms, as in an electride, count as an atom's unless the density has a maximum there."], "values": {"mean_charges_e": {"Ca": 1.37, "Ru": 0.34, "C": -1.14}, "charges_of_unlike_sites_e": {"C1": -1.1, "C2": -1.17}, "mean_basin_volumes_Å3": {"Ca": 13.0, "Ru": 16.7, "C": 13.5}}, "structure": {"cell": {"a": 5.801, "b": 5.902, "c": 6.724, "beta": 119.57}, "sites": [["Ca", "4e", 0.1836, 0.112, 0.4212], ["Ru", "4e", 0.335, 0.5962, 0.5651], ["C", "2a", 0, 0, 0], ["C", "4e", 0.3876, 0.6685, 0.2968]], "relaxed_in": "r²SCAN", "starting_structure": "a calculated one from the Alexandria database"}, "ground_state": {"method": "r²SCAN", "program": "our DFT code", "energy_above_hull_meV_per_atom": 105, "magnetic_order": "none"}, "run_times": {"this_property": ["Our DFT code, r²SCAN single point with Bader charges (14 atoms, 490 k-points): 20 s on 16 vCPUs (Intel Xeon)."]}}